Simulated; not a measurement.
{"formula": "V3Mn2Ga2", "space_group": "R-3m", "property": "plasma frequency and Fermi velocity", "method": {"name": "r²SCAN", "program": "The DFT code and BoltzTraP2 26.3.1", "known_error": "In our tests on 28 metals, its plasma frequencies missed the measured ones by 13% in the median and were mostly too high, most of all in the magnets Fe and FeSn, at 1.7 and 2.6 times the measured."}, "notes": ["BoltzTraP2 interpolated the bands from 338 irreducible k-points. The sums over the Fermi surface are at 300 K, without spin–orbit coupling. The plasma frequency is Drude's, unscreened. All electrons are taken to have one mean free path λ, which isn't calculated. Correlations that make electrons heavier are left out.", "These are the figures of the magnetic order that is given, and can change much with that order.", "The remaining notes are on the crystal's structure and ground state.", "r²SCAN can give a metal moments that are too large, or that the real one lacks, and can choose the wrong order.", "r²SCAN's large moments on V made several metals' volumes over 5% too large in our tests."], "values": {"plasma_frequency_eV": 1.69, "rms_fermi_velocity_1e5_m_per_s": 3.02, "resistivity_times_mean_free_path_1e-16_ohm_m2": 57.1, "lowest_plasma_frequency_eV": 1.58, "highest_plasma_frequency_eV": 1.74, "resistivity_times_mean_free_path_along_best_axis_1e-16_ohm_m2": 54.1, "resistivity_times_mean_free_path_along_worst_axis_1e-16_ohm_m2": 58.8}, "structure": {"cell": {"a": 4.249, "c": 18.186}, "sites": [["V", "3a", 0, 0, 0], ["V", "6c", 0, 0, 0.1476], ["Mn", "6c", 0, 0, 0.2846], ["Ga", "6c", 0, 0, 0.4266]], "relaxed_in": "r²SCAN", "starting_structure": "a calculated one from the Alexandria database"}, "ground_state": {"method": "r²SCAN", "program": "dft", "energy_above_hull_meV_per_atom": 32, "magnetic_order": "antiferromagnetic"}, "notes_on_the_results": {"notes": ["The plasma frequency is 1.74 eV in the ab plane and 1.58 along c, with a root mean square of 1.69. On their own k-mesh, these sums have 0.16 states per eV and atom at the Fermi level.", "The resistivity times λ is 58.8 × 10⁻¹⁶ Ω m² in the ab plane and 54.1 along c, with a harmonic mean of 57.1."]}, "run_times": {"this_property": ["r²SCAN single point with band energies, 5 runs (14 atoms, 578 k-points, spin-polarised): from 19 s (bands at 49 k-points) to 55 s (bands at 320 k-points) on 16 vCPUs (AMD EPYC), summing to 3.3 min.", "BoltzTraP2, band interpolation and Boltzmann transport, 3 runs (14 atoms, 10 bands): from 4 s (49 irreducible k-points) to 5 s (338 irreducible k-points) on 4 vCPUs (AMD EPYC), summing to 13 s.", "Together these used 54 vCPU-minutes."]}}